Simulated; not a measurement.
{"formula": "Zn3V2Si4O14", "space_group": "C2/c", "property": "orbital make-up of the electronic states", "method": {"name": "r²SCAN+U (U = 1 eV on V), with Löwdin's projections of the states", "program": "our DFT code", "known_error": "In our tests on eleven compounds of Cr to Ni, VASP's U, which acts on other orbitals than our DFT code's, gave the d states 1 to 9 points more of the valence edge, in one made the lowest empty state another band's, and moved the d states' centre up by up to 0.4 eV and the anion's p down by up to 0.6 in the five where those were compared, while another choice of orbitals often changes a share by 10 to 60% of itself."}, "notes": ["Our DFT code projects the states on free atoms' orbitals, made orthogonal by Löwdin's method, and our own script averages over energy, so counts and shares are approximate.", "A shell's centre is the mean energy of the middle 80% of its filled states, over all its element's atoms, and its marks are the means around their 10% and 90% points. Its count includes its share of the bonds, so a formally empty shell has one too.", "What a shell has below the lowest energy that is counted, as in the 2s bands of N, O and F, is left out, so its count can be short.", "In our tests against measurement (in arXiv:1505.05245 and arXiv:2007.11150), r²SCAN put the d states of Zn and Cd 1.6 to 3.2 eV too high.", "Energies are from the valence-band top, and states are counted down to −12 eV, or −17 for Zn 3d. A shell may have gaps between its marks, so its centre is a mean and needn't be a level. Weight in a distant band can pull a mark far out, and the centre too.", "The U lowers the filled states of the shell that it acts on and raises the empty ones, so these figures depend on its size.", "The shares of the highest filled and the lowest empty state are means over any states that are degenerate with them. Those within 0.3 eV can differ, since a flatter band nearby can outweigh that state.", "The rest of the states lies in shells that aren't named, such as most elements' outer s, or in no orbital, as between the atoms. Most metals' empty p shells aren't projected on, so their neighbours' counts and shares take in part of that weight.", "The remaining notes are on the crystal's structure and ground state.", "In our tests on oxides, the gap in r²SCAN with a U missed measured ones by 0.5 eV on average, and was about as often too wide as too narrow.", "r²SCAN+U can choose the wrong magnetic order, or give one to a crystal that really has none."], "caution": "The crystal's structure or ground state is in some doubt; see the notes after the results.", "values": {"filled_shells": {"Zn 3d": {"electrons_per_atom": 9.9, "centre_eV": -6.51, "lower_mark_eV": -7.5, "upper_mark_eV": -4.5}, "V 3d": {"electrons_per_atom": 3.1, "centre_eV": -2.37, "lower_mark_eV": -6.4, "upper_mark_eV": -0.2}, "Si 3p": {"electrons_per_atom": 0.9, "centre_eV": -6.83, "lower_mark_eV": -8.7, "upper_mark_eV": -4.4}, "O 2p": {"electrons_per_atom": 5.2, "centre_eV": -4.96, "lower_mark_eV": -8.1, "upper_mark_eV": -2.8}}, "shares_within_0.3_eV_of_the_valence_band_top_percent": {"V 3d": 77, "O 2p": 20, "the rest": 3}, "shares_within_0.3_eV_of_the_conduction_band_bottom_percent": {"V 3d": 82, "O 2p": 14, "the rest": 4}, "shares_of_the_highest_filled_state_percent": {"V 3d": 70, "O 2p": 27, "Zn 3d": 1, "the rest": 2}, "shares_of_the_lowest_empty_state_percent": {"V 3d": 79, "O 2p": 16, "the rest": 5}, "other_spins_edge_below_the_valence_band_top_eV": 2.21, "other_spins_edge_above_the_conduction_band_bottom_eV": 0.25, "top_and_bottom_have_opposite_spins": false}, "structure": {"cell": {"a": 16.22, "b": 7.682, "c": 9.774, "beta": 122.08}, "sites": [["Zn", "4e", 0, 0.3992, 0.25], ["Zn", "8f", 0.1693, 0.1151, 0.3995], ["V", "4a", 0, 0, 0], ["V", "4e", 0, 0.8043, 0.25], ["Si", "8f", 0.1201, 0.3555, 0.0992], ["Si", "8f", 0.1822, 0.29, 0.7077], ["O", "8f", 0.0525, 0.4076, 0.9114], ["O", "8f", 0.0653, 0.2267, 0.164], ["O", "8f", 0.0822, 0.0369, 0.9163], ["O", "8f", 0.0963, 0.1576, 0.6737], ["O", "8f", 0.1526, 0.4855, 0.73], ["O", "8f", 0.2044, 0.3033, 0.565], ["O", "8f", 0.2199, 0.2711, 0.1275]], "relaxed_in": "r²SCAN+U (U = 1 eV on V)", "starting_structure": "a calculated one from the Materials Project"}, "ground_state": {"method": "r²SCAN+U", "program": "our DFT code", "energy_above_hull_meV_per_atom": 90, "magnetic_order": "ferromagnetic", "kind_of_order_is_decided_in_this_method": false}, "notes_on_the_results": {"notes": ["The remaining notes are on the crystal's structure and ground state.", "The magnetic order is undecided, since the lowest states are too close to rank with confidence.", "The electrons with a U may settle in several states, and this is the lowest that a search found in this cell."]}, "run_times": {"this_property": ["Our DFT code, r²SCAN+U single point with density of states (46 atoms, 4×4×4 k-mesh, 9×9×9 k-mesh for the density of states, spin-polarised): 10 min on 16 vCPUs (Intel Xeon)."]}}